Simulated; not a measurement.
{"fragment": "MoCl2", "formula": "MoCl2", "face": "Mo₃Si(110)", "about": "Part of a network of reactions for the thermal atomic layer deposition of Mo3Si on itself. The slab was cut from the crystal at rev-vdW-DF2's lattice (a = 4.891 Å), and is 6.7 Å thick, with its lowest 44% of atoms held and Si outermost. In rev-vdW-DF2 it had the lowest surface energy of 15 endings of 5 low-index faces that aren't polar, each in its smallest cell, at chemical potentials midway between those of the film's equilibria with its two neighbouring solids. In rev-vdW-DF2's tests of this slab with Cl, CO and an adatom, a finer k-mesh than the energies' moved an energy of adsorption by up to 0.008 eV (0.5%), a wider cell (where the site was the same) by 0.005 eV (0.3%), and more held layers by 0.05 eV (3.1%), where the percentages are of those energies' mean size.", "method": "Plane-wave PAW DFT. rev-vdW-DF2 made the structures and vibrations, from starts that learned potentials proposed, and r²SCAN+rVV10, optB88-vdW and RPBE are single points on those structures. optB88-vdW is close kin to rev-vdW-DF2, so their agreement shows little, and RPBE has no dispersion, so it binds large fragments too weakly. A star marks what is adsorbed. Each fragment is alone in its cell on a clean face, where a film that grows is crowded and rough. Energies are electronic, with no zero-point energy unless they say so. The slab is Mo48Si24, with its lowest 32 atoms held, in a cell of 1.35 nm² by 22.5 Å, with a dipole correction. Its k-mesh is 2×2 shifted for structures and 3×3 shifted for energies, which are extrapolated from a Gaussian smearing of 0.2 eV. Each energy had a search for lower electronic states. rev-vdW-DF2's also tested for a magnet, and the other methods have spin only where it found one. Free molecules and solids were relaxed in rev-vdW-DF2 too, in cells and meshes of their own, and each method has one cutoff for them and the slab. Atoms count as bonded within 1.22 times the sum of their covalent radii plus 0.1 Å, and hollows of different stacking aren't told apart. Wavenumbers are with the slab held still, so by the reduced mass the stretch of a bond to one of its atoms is too low, by up to about half where that atom is much the lighter.", "search": "The learned potential PET-MAD relaxed 112 starts, which were made by docking it at random sites. It then tried 64 changes to the lowest. Another learned potential relaxed 144 more starts. DFT relaxed 5 of the proposed structures.", "known_errors": ["Against 9 binding energies of H, O and small molecules on Ru, Rh and Ir, derived from measurements, the mean absolute error was 0.33 eV (29% of the mean size) in rev-vdW-DF2, 0.49 (43%) in r²SCAN+rVV10, 0.33 (29%) in optB88-vdW and 0.29 (25%) in RPBE. In rev-vdW-DF2, all of them were too strong. RPBE's error is mostly that of NH₃ and two alkanes, which it binds too weakly or not at all. In rev-vdW-DF2, 7 differences between them of over 0.2 eV (0.61 on average) were 25% off, and 100% had the right sign. So rev-vdW-DF2 missed our pass mark (0.2 eV and 25%, with differences under 50% off and 85% right in sign). Trends between faces are barely tested. No measured case had a halogen, a precursor or a large ligand, or was on Mo or a compound.", "In all 26 whole reactions that were checked against tabulated enthalpies (of metal halides, carbonyls and RuO₄), all four methods put the way from the gaseous precursor to the film too far uphill, by a mean 1.6 to 1.9 eV a molecule (47% to 57% of the mean size). Their spread doesn't show this error, and how it's shared among the steps is unknown.", "A random 75 early fragments were searched again, about three times as hard and from another seed. In rev-vdW-DF2 that found a state over 0.1 eV lower (3% of a mean formation energy) in 6 of them, by at most 0.8 eV. The larger ones among them had had about 50 to 65 starts on PET-MAD, where later ones have 112."], "formation_energy_eV": {"reaction": "Mo(solid) + 2 HCl(g) → MoCl2* + H2(g)", "rev-vdW-DF2": -2.06, "r²SCAN+rVV10": -2.13, "optB88-vdW": -2.18, "RPBE": -1.27, "range": "0.91 eV, 48% of their mean size (0.12 eV without RPBE)", "signs": "agree"}, "in_rev-vdW-DF2": {"bonded": "Mo to 4 Mo and 2 Si; Cl to 1 Mo (×2)", "bonds_to_the_slab_Å": {"Mo1–Si(s)": [2.45, 2.48], "Mo1–Mo(s)": [2.57, 2.81, 3.23, 3.31], "Cl2–Mo(s)": [2.59], "Cl3–Mo(s)": [2.71]}, "own_bonds_Å": {"Mo1–Cl2": 2.39, "Mo1–Cl3": 2.42}, "bader_charge_e": -0.5, "bader_charges_e": {"Mo1": 0.63, "Cl2": -0.56, "Cl3": -0.57}, "work_function_eV": {"clean": 4.7, "with_it": 4.93}, "d_band_centre_of_the_bonded_atoms_when_clean_eV": -0.34, "largest_move_of_a_slab_atom_Å": 0.18, "wavenumbers_cm-1": "61 92 93 125 156 166 190 265 306", "poses_and_their_eV_above_it_on_the_structures_mesh": [["Mo to 4 Mo and 2 Si; Cl to 1 Mo (×2)", 0.0], ["Mo to 5 Mo and 2 Si; Cl to 1 Mo (×2)", 0.0], ["Mo to 3 Mo and 3 Si; Cl to 1 Si", 0.2]], "structure_Å": "Mo1 0.00 0.00 0.95; Cl2 -1.87 -0.92 2.12; Cl3 2.12 0.39 2.04; Mo(s) -1.67 1.33 -1.48; Mo(s) 0.35 -0.07 -1.59; Mo(s) 2.74 1.19 -0.48; Mo(s) -2.06 -1.32 -0.43; Si(s) 0.35 2.25 0.04; Si(s) 0.38 -2.29 0.06"}, "run_times": ["a search for a fragment's poses with the learned potential PET-MAD (75 atoms): 245 s on 16 vCPUs (AMD EPYC).", "relaxations with a learned potential, and not DFT (75 atoms): 16 s on one shared H100.", "rev-vdW-DF2 relaxation of a slab, 6 runs (72 to 75 atoms): 31 to 241 s each on 16 vCPUs (AMD EPYC).", "rev-vdW-DF2 single point on a slab, with a search for lower electronic states, 4 runs (72 to 75 atoms): 19 to 388 s each on 16 vCPUs (AMD EPYC).", "r²SCAN+rVV10 single point on a slab, with a search for lower electronic states, 2 runs (72 to 75 atoms): 95 to 158 s each on 16 vCPUs (AMD EPYC).", "optB88-vdW single point on a slab, with a search for lower electronic states, 2 runs (72 to 75 atoms): 30 to 57 s each on 16 vCPUs (AMD EPYC).", "RPBE single point on a slab, with a search for lower electronic states, 2 runs (72 to 75 atoms): 39 to 57 s each on 16 vCPUs (AMD EPYC).", "rev-vdW-DF2 force constants of an adsorbate by finite differences in the DFT code (75 atoms): 309 s on 16 vCPUs (AMD EPYC)."]}